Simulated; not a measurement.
{"formula": "Rb3Ba2PuO6", "space_group": "C2/m", "property": "relaxed structure and formation energy", "method": {"name": "r²SCAN", "program": "dft", "known_error": "On compounds of Pa to Cm in our tests, with or without rVV10, it missed over 50 measured formation enthalpies by 0.07 to 0.08 eV per atom and 147 volumes by 2.2% on average."}, "notes": ["A learned potential took the relaxation's first steps, and DFT finished it. No distortion of lower symmetry was looked for, except any that an order of spins or orbitals brings, so the crystal may be unstable against one.", "The values with spin–orbit coupling rest on a further run, with no atom moved and the spins started along c. All the others leave it out. With Pa to Cm we haven't tested the coupling's effect on the formation energy against measurement, and it can differ much between functionals and between programs.", "The hull is built from a list of measured and predicted phases of these elements, in the same method. Most of those were relaxed by a learned potential and then loosely by DFT, which in a few left the potential's cell as it was.", "In our tests the cohesive energies of Th to Cm missed by up to 1 eV per atom.", "The density takes Pu's mass number as 244.", "A label such as Rb1 counts that element's sites, in the structure's order.", "The formation energy is relative to bcc Rb, bcc Ba, distorted δ-Pu (not its usual form, antiferromagnetic in r²SCAN, unlike the real metal) and O₂ molecules.", "Our list of phases has no other structure of this formula, so none was compared.", "A partly filled 5f shell has several states in r²SCAN, and a calculation can end in one that is up to 0.1 eV per atom above the lowest, with another gap and another ranking of the magnetic orders.", "The moments on plutonium are the spins alone, without the orbital moment, which opposes the spin and is usually as large or larger. The real moments on plutonium, and their order, may be quite different, or they may vanish.", "Plutonium has no stable isotope, so this crystal is radioactive.", "Its gap is called direct or indirect in the zone of the magnetic cell, which is twice as large as the crystal's primitive cell and folds its bands. r²SCAN puts the filled 5f levels of plutonium too high and the empty ones too low, so the real gap may be much wider than r²SCAN's, as it was by 1.5 to 2 eV in our tests of three dioxides.", "r²SCAN can choose the wrong magnetic order, or give one to a crystal that really has none."], "structure": {"cell": {"a": 6.597, "b": 11.427, "c": 6.823, "beta": 108.85}, "sites": [["Rb", "2a", 0, 0, 0], ["Rb", "4g", 0, 0.3368, 0], ["Ba", "4h", 0, 0.1668, 0.5], ["Pu", "2d", 0, 0.5, 0.5], ["O", "4i", 0.2864, 0, 0.686], ["O", "8j", 0.1996, 0.3626, 0.6862]], "relaxed_in": "r²SCAN", "before_relaxation": {"source": "a calculated one from the Alexandria database", "space_group": "C2/m", "cell": {"a": 6.659, "b": 11.546, "c": 6.921, "beta": 108.75}, "sites": [["Rb", "2a", 0, 0, 0], ["Rb", "4g", 0, 0.3394, 0], ["Ba", "4h", 0, 0.1669, 0.5], ["Pu", "2d", 0, 0.5, 0.5], ["O", "4i", 0.2874, 0, 0.6855], ["O", "8j", 0.1985, 0.3636, 0.686]]}}, "values": {"formation_energy_eV_per_atom": -2.484, "energy_above_hull_meV_per_atom": 0, "cohesive_energy_eV_per_atom": 4.7, "band_gap_eV": 1.34, "gap_is_direct": true, "least_direct_gap_eV": 1.34, "density_g_per_cm3": 5.94, "volume_Å3_per_atom": 20.28, "magnetic_order": "antiferromagnetic", "kind_of_order_is_decided_in_this_method": true, "net_moment_μB_per_formula_unit": 0.0, "formation_energy_with_spin_orbit_eV_per_atom": -2.513, "band_gap_with_spin_orbit_eV": 1.31, "dimensions_of_bonding": 3, "is_polar": false, "nearest_neighbours_Å": {"Pu–O": 2.18, "Ba–O": 2.69, "Rb–O": 2.85}, "neighbours": {"Rb1": "6 O (4 at 2.87 and 2 at 3.28 Å)", "Rb2": "6 O (2 at 2.85, 2 at 2.87 and 2 at 3.31 Å)", "Ba": "6 O (2 at 2.69 and 4 at 2.70 Å)", "Pu": "6 O at 2.18 Å [PuO₆ octahedron]", "O1": "1 Pu at 2.18 Å, 2 Ba at 2.69 Å and 3 Rb (2 at 2.85 and 1 at 3.28 Å)", "O2": "1 Pu at 2.18 Å, 2 Ba at 2.70 Å and 3 Rb (2 at 2.87 and 1 at 3.31 Å)"}, "shortest_distances_of_other_pairs_Å": {"Rb–Rb": 3.73, "Ba–Ba": 3.81, "Ba–Pu": 3.81, "Rb–Pu": 3.89, "Rb–Ba": 3.91}, "lowest_mixture_of_other_formulas": [{"formula": "BaO", "space_group": "Fm-3m", "share_of_atoms": 0.333, "formation_energy_eV_per_atom": -2.759, "structure_is_from": "the Materials Project"}, {"formula": "Rb2PuO3", "space_group": "C2/m", "share_of_atoms": 0.333, "formation_energy_eV_per_atom": -2.475, "structure_is_by_analogy": true}, {"formula": "Rb5PuO6", "space_group": "C2/m", "share_of_atoms": 0.333, "formation_energy_eV_per_atom": -2.052, "structure_is_from": "Alexandria"}], "energy_above_that_mixture_meV_per_atom": -55}, "notes_on_the_results": {"notes": ["Through its 6 O, Ba shares edges with 3 Ba and 3 Pu. Through its 6 O, Pu shares edges with 6 Ba. That count leaves out Rb.", "The relaxed crystal is itself among the listed phases, one from Alexandria."]}, "run_times": {"relaxation_and_ground_state": ["The learned potential PET-OMat, first guess at the structure, which DFT may not use (12 atoms): 8 s on 4 vCPUs (AMD EPYC).", "r²SCAN single point, 9 runs: from 10 s (12 atoms, 3×3×3 k-mesh, spin-polarised, light settings) to 50 s (24 atoms, 12 k-points, spin-polarised, light settings) on 4 vCPUs, summing to 3.7 min.", "r²SCAN single point, 10 runs (spin-polarised): from 18 s (24 atoms, 18 k-points, light settings) to 6.6 min (24 atoms, 90 k-points) on 16 vCPUs (AMD EPYC), summing to 12 min.", "r²SCAN relaxation (12 atoms, 36 k-points, spin-polarised, 6 steps): 38 s on 16 vCPUs (AMD EPYC).", "r²SCAN single point with band energies, 3 runs (24 atoms, spin-polarised): from 3.2 min (18 k-points, bands at 14 k-points) to 9.9 min (90 k-points, bands at 91 k-points) on 16 vCPUs (AMD EPYC), summing to 22 min.", "r²SCAN+SOC single point with band energies (24 atoms, 18 k-points, bands at 14 k-points): 13 min on 16 vCPUs (AMD EPYC).", "Together these used 13 vCPU-hours."]}}